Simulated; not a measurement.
{"formula": "RbInS2", "space_group": "I4/mcm", "property": "dielectric response", "method": {"name": "r²SCAN perturbation theory for the field, and r²SCAN+rVV10 finite displacements for the vibrations, at 0 K", "program": "dft", "known_error": "In our tests against measurements, in r²SCAN, electronic permittivities of main-group and closed-shell compounds were typically 4% too high (65 crystals), and static ones under 20 were 4% off (85, mostly measured at room temperature)."}, "notes": ["The indices and the reflectance, at normal incidence, hold well below the gap and above the vibrations, and the polarisability is by Clausius and Mossotti's relation. A single permittivity is a mean over directions, and the single index and the reflectance follow from the mean electronic permittivity. The principal indices are listed lowest first, and the birefringence is their spread.", "Tensors have x along a and y in the plane of a and b, and a Born tensor is that of the atom at its site's listed position, with a row for each direction of the field.", "The listed frequencies are harmonic, at Γ and transverse, with each degenerate set given once. Stability away from Γ wasn't calculated.", "The remaining notes are on the crystal's structure and ground state.", "The gap in r²SCAN+rVV10 is typically 20 to 30% too narrow, by our tests."], "caution": "The crystal's structure or ground state is in some doubt; see the notes after the results.", "values": {"static_permittivity": 7.58, "electronic_permittivity": 4.46, "ionic_permittivity": 3.12, "refractive_index": 2.11, "principal_refractive_indices": [2.015, 2.015, 2.295], "birefringence": 0.28, "reflectance_below_the_gap": 0.128, "electronic_polarisability_Å3_per_formula_unit": 13.7, "static_permittivity_tensor": [[6.67, 0, 0], [0, 6.67, 0], [0, 0, 9.42]], "electronic_permittivity_tensor": [[4.06, 0, 0], [0, 4.06, 0], [0, 0, 5.27]], "born_charges_e": [{"site": "Rb", "mean": 1.23, "tensor": [[1.31, 0, 0], [0, 1.31, 0], [0, 0, 1.05]]}, {"site": "In", "mean": 2.63, "tensor": [[2.07, 0, 0], [0, 2.07, 0], [0, 0, 3.73]]}, {"site": "S", "mean": -1.93, "tensor": [[-1.69, -0.31, 0], [-0.31, -1.69, 0], [0, 0, -2.39]]}], "infrared_active_frequencies_cm-1": [69, 94, 171, 253, 285], "permittivity_that_each_adds": [0.23, 0.3, 0.87, 1.16, 0.57], "other_optical_frequencies_cm-1": [71, 83, 107, 152, 152, 160, 263, 272, 310, 340], "highest_polar_longitudinal_frequency_cm-1": 326}, "structure": {"cell": {"a": 7.966, "c": 6.753}, "sites": [["Rb", "4a", 0, 0, 0.25], ["In", "4b", 0, 0.5, 0.25], ["S", "8h", 0.1635, 0.6635, 0]], "relaxed_in": "r²SCAN+rVV10", "starting_structure": "a calculated one from the Materials Cloud three-dimensional crystals database, as copied in the data set Massive Atomic Diversity"}, "ground_state": {"method": "r²SCAN+rVV10", "program": "dft", "energy_above_hull_meV_per_atom": 24, "magnetic_order": "none"}, "notes_on_the_results": {"notes": ["Of the 3.12 that the ions add to the mean permittivity, 1.16 comes from the vibration at 253 cm⁻¹ (kinetic energy 68% S and 32% In), 0.87 from that at 171 cm⁻¹ (88% S) and 0.57 from that at 285 cm⁻¹ (79% S and 21% In). The lowest vibration that adds 0.1 or more is at 69 cm⁻¹ (67% Rb and 25% In), and adds 0.23. The polar vibrations' mean frequency, weighted by what each adds and taken over inverse squares, is 152 cm⁻¹.", "The lowest optical vibration's kinetic energy is 67% Rb and 25% In, and the highest one's 82% S and 18% In.", "The structure's symmetry forbids piezoelectricity.", "The remaining notes are on the crystal's structure and ground state.", "The crystal lies 24 meV per atom above another structure of this formula, a measured one (COD 1535651) in space group C2/c."]}, "run_times": {"this_property": ["r²SCAN+rVV10 finite-difference Γ-point phonons with their ground state (8 atoms, 4×4×4 k-mesh): 21 s on 16 vCPUs (Intel Xeon).", "r²SCAN DFPT permittivity and Born charges with their ground state (8 atoms, 4×4×4 k-mesh, further k-points of its own for the field's response): 21 s on 4 vCPUs (AMD EPYC).", "Together these used 7.0 vCPU-minutes."]}}